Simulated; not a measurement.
{"formula": "Mg3MnTe4", "space_group": "P-4m2", "property": "refractive index and optical absorption", "method": {"name": "r²SCAN+rVV10 by independent particles, moved to HSE06's gap, without excitons, local fields, phonons or spin–orbit coupling", "program": "dft", "known_error": "We have no test on magnets, and in our tests on 54 other crystals with direct gaps over 1.2 eV, it missed the refractive index measured below the gap by 3% on average."}, "notes": ["In a magnet one shift for all transitions is crude, and those within an ion's own shell, which colour many such crystals, are missing. If p, d or f levels of Te form a band edge, spin–orbit coupling mixes them, which can brighten a weak or forbidden transition, though not one that parity forbids, and can shrink the spread between polarisations.", "Spin–orbit coupling, which is left out, narrows the band gap by an estimated 0.20 eV, and may move the onsets by as much.", "The onsets share the error of HSE06's gap. In our tests on eight chalcogenides of divalent manganese, HSE06 missed the measured gap by 0.3 eV on average, and was about 1 eV too narrow in the one oxide.", "The remaining notes are on the crystal's structure and ground state.", "Without a U, the gap in r²SCAN+rVV10 of a compound with moments on an open d shell can be several times too narrow.", "With spin–orbit coupling a gap in r²SCAN+rVV10 is usually too narrow, so it needn't be nearer the real one than the gap without.", "r²SCAN+rVV10 can choose the wrong magnetic order, or give one to a crystal that really has none."], "structure": {"cell": {"a": 4.525, "c": 12.804}, "sites": [["Mg", "1a", 0, 0, 0], ["Mg", "2f", 0.5, 0.5, 0.2535], ["Mn", "1d", 0, 0, 0.5], ["Te", "2g", 0, 0.5, 0.1268], ["Te", "2g", 0, 0.5, 0.6194]], "relaxed_in": "r²SCAN+rVV10", "starting_structure": "a calculated one from the Materials Project"}, "values": {"refractive_index_at_long_wavelengths": 2.28, "electronic_permittivity": 5.19, "refractive_index_at_589_nm": 2.41, "refractive_index_at_589_nm_by_polarisation": {"across c": 2.42, "along c": 2.39}, "birefringence_at_long_wavelengths": 0.017, "birefringence_at_589_nm": 0.028, "abbe_number": 13, "onset_of_direct_absorption_at_1_per_μm_eV": 3.41, "onset_above_band_gap_eV": 0.07, "onset_of_direct_absorption_at_10_per_μm_eV": 3.7, "direct_absorption_at_589_nm_per_μm": 0, "efficiency_of_an_ideal_solar_cell_0.5_μm_thick_by_direct_absorption_percent": 1.6}, "ground_state": {"method": "r²SCAN+rVV10", "program": "dft", "energy_above_hull_meV_per_atom": 10, "magnetic_order": "antiferromagnetic"}, "notes_on_the_results": {"notes": ["Every transition is moved up by 0.73 eV, which makes the least direct gap 3.34 eV, as in HSE06. That is also its band gap.", "The transition across r²SCAN+rVV10's least direct gap is forbidden or nearly so: its Kane energy 2|p|²/m is under 0.01 eV. The first transition at that point whose mean Kane energy is 1 eV or more lies 0.46 eV higher.", "Some polarisation reaches 1 per μm at 3.40 eV, and at 3.60 eV all of them do, a spread of 0.20 eV. By axis, it is first reached at 3.40 eV across c and 3.60 eV along c.", "Up to 10 eV, the mean ε₂, smoothed, has a peak of 12 at 6.0 eV."]}, "run_times": {"this_property": ["HSE06 single point with band energies (16 atoms, 25 k-points, bands at 5 k-points, spin-polarised): 2.3 min on 16 vCPUs (AMD EPYC).", "r²SCAN+rVV10 single point with independent-particle optics, 2 runs (16 atoms, 64 k-points, spin-polarised): 46 s (1 k-point for the optics, 47 empty bands) and 6.1 min (101 empty bands) on 16 vCPUs (AMD EPYC).", "Together these used 2.4 vCPU-hours."]}}